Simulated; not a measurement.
{"formula": "Ba5Au2Zn5", "space_group": "C2/m", "property": "Mössbauer parameters", "of": {"nucleus": "197Au"}, "method": {"name": "r²SCAN", "program": "dft", "known_error": "Those of linear gold(I) were 11 to 38% too small, and those of square-planar gold(III) up to 1.9 mm/s off, most of all where the measured one is near zero."}, "notes": ["Spin–orbit coupling is left out, which can move the gradients at and beside Au. In our tests it moved some heavy elements' by next to nothing, and Bi's in Bi₂Se₃ by over half.", "The line was fitted to shifts from −1.47 to +2.45 mm/s, so one outside that range may be further off."], "structure": {"cell": {"a": 17.867, "b": 4.457, "c": 12.949, "beta": 131.34}, "sites": [["Ba", "2a", 0, 0, 0], ["Ba", "4i", 0.3138, 0, 0.4212], ["Ba", "4i", 0.3848, 0, 0.1936], ["Au", "4i", 0.3833, 0, 0.7385], ["Zn", "2c", 0, 0, 0.5], ["Zn", "4i", 0.0723, 0, 0.3175], ["Zn", "4i", 0.2905, 0, 0.8403]], "relaxed_in": "r²SCAN", "starting_structure": "a calculated one from the Alexandria database"}, "values": {"sites": {"Au": {"isomer_shift_mm_per_s": null, "quadrupole_splitting_mm_per_s": 2.81, "Vzz_1e21_V_per_m2": 25.5, "asymmetry": 0.48, "Vzz_axis": "at 86° to its shortest bond (to Zn)"}}}, "ground_state": {"method": "r²SCAN", "program": "dft", "energy_above_hull_meV_per_atom": 66, "magnetic_order": "none"}, "notes_on_the_results": {"notes": ["The parameters are for atoms at rest. Velocities are for the γ ray of 77.3 keV. The splitting has the sign of eQVzz, for the ground level's tabulated quadrupole moment Q of +547 mb (Stone, IAEA, INDC(NDS)-0833, 2021).", "At Au the isomer shift comes out as +6.17 mm/s.", "By Löwdin's projections in the DFT code, Au's d orbitals hold 9.73 electrons, and dxy + dx²−y² − (dxz + dyz)/2 − dz² is −0.01, with z along the axis of Vzz. These counts move charge from anions to cations, so they compare only between sites with like neighbours, and to about 0.03 electron. A positive imbalance makes Vzz more positive, but uneven p orbitals, which aren't counted, often outweigh it.", "The isomer shift is against a source in Pt, from the density at the nucleus by a straight line that is fitted to the measured shifts of 12 sites. It misses those by nearly a fifth of their range, so the shift isn't given as a value."]}, "run_times": {"this_property": ["r²SCAN single point with electric field gradients (12 atoms, 540 k-points): 2.2 min on 4 vCPUs (Intel Xeon).", "r²SCAN single point with electric field gradients on a coarser k-mesh as a check (12 atoms, 288 k-points): 1.9 min on 4 vCPUs (Intel Xeon).", "r²SCAN single point (12 atoms, 288 k-points): 28 s on 16 vCPUs (AMD EPYC).", "Together these used 24 vCPU-minutes."]}}